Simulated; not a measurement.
{"formula": "SrYAgS3", "space_group": "Cmcm", "property": "orbital make-up of the electronic states", "method": {"name": "r²SCAN, with Löwdin's projections of the states", "program": "our DFT code", "known_error": "In our tests on 61 crystals, our DFT code and VASP agreed within 0.05 eV on a centre and 1 point on a share nine times in ten, but another choice of orbitals often changes a share by 10 to 60% of itself, and typically moves a centre by 0.1 eV, or by 0.3 for an early metal's d and 0.7 for a metal's p."}, "notes": ["Our DFT code projects the states on free atoms' orbitals, made orthogonal by Löwdin's method, and our own script averages over energy, so counts and shares are approximate.", "A shell's centre is the mean energy of the middle 80% of its filled states, over all its element's atoms, and its marks are the means around their 10% and 90% points. Its count includes its share of the bonds, so a formally empty shell has one too.", "Energies are from the valence-band top, and states are counted down to −12 eV, or −17 for Y 4d and S 3p. A shell may have gaps between its marks, so its centre is a mean and needn't be a level. Weight in a distant band can pull a mark far out, and the centre too.", "The shares of the highest filled and the lowest empty state are means over any states that are degenerate with them. Those within 0.3 eV can differ, since a flatter band nearby can outweigh that state.", "The rest of the states lies in shells that aren't named, such as most elements' outer s, or in no orbital, as between the atoms. Most metals' empty p shells aren't projected on, so their neighbours' counts and shares take in part of that weight.", "The empty d shell of Sr is projected on for the shares, and not for the counts.", "The d shells of Sr and Y are wide enough to take in part of the neighbours' states, so their weight in the filled states can be too high.", "The remaining notes are on the crystal's structure and ground state.", "r²SCAN puts Cu's and Ag's filled d levels too high, so such a compound's gap is typically 0.6 to 1.1 eV too narrow, and can close."], "caution": "The crystal's structure or ground state is in some doubt; see the notes after the results.", "values": {"filled_shells": {"Ag 4d": {"electrons_per_atom": 9.8, "centre_eV": -3.88, "lower_mark_eV": -4.8, "upper_mark_eV": -1.3}, "Y 4d": {"electrons_per_atom": 1.8, "centre_eV": null, "lower_mark_eV": null, "upper_mark_eV": -1.1}, "S 3p": {"electrons_per_atom": 5.0, "centre_eV": -2.26, "lower_mark_eV": -4.4, "upper_mark_eV": -0.7}}, "shares_within_0.3_eV_of_the_valence_band_top_percent": {"S 3p": 76, "Ag 4d": 17, "Sr 4d": 2, "Y 4d": 2, "the rest": 2}, "shares_within_0.3_eV_of_the_conduction_band_bottom_percent": {"Y 4d": 58, "Sr 4d": 24, "S 3p": 7, "Ag 4d": 3, "the rest": 8}, "shares_of_the_highest_filled_state_percent": {"S 3p": 80, "Ag 4d": 17, "Sr 4d": 1, "the rest": 1}, "shares_of_the_lowest_empty_state_percent": {"Y 4d": 57, "Sr 4d": 25, "S 3p": 6, "Ag 4d": 4, "the rest": 9}}, "structure": {"cell": {"a": 4.043, "b": 13.286, "c": 10.312}, "sites": [["Ag", "4c", 0, 0.4731, 0.25], ["Sr", "4c", 0, 0.7509, 0.25], ["Y", "4a", 0, 0, 0], ["S", "4c", 0, 0.0874, 0.25], ["S", "8f", 0, 0.3619, 0.0562]], "relaxed_in": "r²SCAN", "starting_structure": "a calculated one from the Open Quantum Materials Database"}, "ground_state": {"method": "r²SCAN", "program": "our DFT code", "energy_above_hull_meV_per_atom": 29, "magnetic_order": "none"}, "notes_on_the_results": {"notes": ["Part of Y 4d lies far down, among the s bands, which pull its lower mark down to −11.2 eV, and can pull its centre too, which comes out at −3.38 eV, so neither is given as a value.", "The remaining notes are on the crystal's structure and ground state.", "Another structure of this formula, one from OQMD in space group C2/m, lies 26 meV per atom below the crystal."]}, "run_times": {"this_property": ["Our DFT code, r²SCAN single point with density of states, 2 runs (12 atoms, 147 k-points, 1,176-point k-mesh for the density of states): 27 to 31 s each on 16 vCPUs (AMD EPYC).", "Of these, the runs added for the analysis of the shells (methods run: r²SCAN) used 8.3 vCPU-minutes.", "Of these, the runs added for the analysis of the band edges (methods run: r²SCAN) used 7.2 vCPU-minutes.", "A calculation may also rest on runs that weren't added for it."]}}